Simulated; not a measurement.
{"formula": "AuAsSe", "space_group": "Pca2_1", "property": "spontaneous polarisation and its reversal", "method": {"name": "r²SCAN+rVV10, with a search for a non-polar structure from which the Berry phase could be followed, at 0 K", "program": "The DFT code, with our own scripts for that search", "known_error": "In our tests on eight crystals a second program repeated the reference's energy within about 4 meV per atom, but those references all had sound paths to their crystals, and lay less than 200 meV per atom above them."}, "notes": ["The reference was relaxed with its symmetry held, and is given with its own axes, origin and order of sites.", "The search went on to far references, which take a large shear, or a shift of over 1.2 Å for some atom or 0.56 Å as a root mean square.", "Of four far references that were found, DFT was given only the one that a learned potential, PET-OMat, chose after relaxing each itself. No value here is the potential's.", "References were sought only in the crystal's primitive cell. An antipolar order that needs a larger cell wasn't tried, and could lie far lower, even below the crystal.", "The values leave out spin–orbit coupling.", "The remaining notes are on the crystal's structure and ground state.", "The crystal lies 16 meV per atom above another structure of this formula, one from our own calculations in space group Pbca."], "caution": "Some of these results are doubtful; see the notes after them.", "values": {"spontaneous_polarisation_μC_per_cm2": null, "switching_barrier_upper_bound_meV_per_atom": null, "polar_well_depth_upper_bound_meV_per_atom": null, "ideal_switching_field_upper_bound_MV_per_cm": null, "reference_energy_above_the_crystal_meV_per_atom": 125, "reference_structure": {"space_group": "Pbcm", "cell": {"a": 5.857, "b": 8.494, "c": 5.369}, "sites": [["Au", "4d", 0.2235, 0.0821, 0.25], ["As", "4d", 0.1594, 0.4613, 0.25], ["Se", "4d", 0.3801, 0.7011, 0.25]]}}, "structure": {"cell": {"a": 8.079, "b": 5.978, "c": 5.791}, "sites": [["Au", "4a", 0.0025, 0.2413, 0], ["As", "4a", 0.1003, 0.1348, 0.3932], ["Se", "4a", 0.0964, 0.6386, 0.1003]], "relaxed_in": "r²SCAN+rVV10", "starting_structure": "a calculated one from the Open Quantum Materials Database"}, "ground_state": {"method": "r²SCAN+rVV10", "program": "dft", "energy_above_hull_meV_per_atom": 16, "magnetic_order": "none"}, "notes_on_the_results": {"notes": ["No polarisation or barrier is given. The reference is a non-polar structure halfway to the reversed crystal, but it has no gap, or one under 0.15 eV, in r²SCAN+rVV10 (whose gaps are usually too narrow). Each atom is taken straight to a nearby place of its kind in the reversed copy, so routes on which a group turns far, and most on which layers slide, aren't tried.", "With no path to it, a reference this high says little of how firmly the crystal is polar, and no depth is given for the polar well.", "A far one, in space group Pcca, lies 420 meV per atom above the crystal. It gives no polarisation, since it has no gap, or one under 0.15 eV, in r²SCAN+rVV10 (whose gaps are usually too narrow).", "The remaining notes are on the crystal's structure and ground state.", "In r²SCAN+rVV10, a gap as narrow as this crystal's is often half the real one, or less."]}, "run_times": {"this_property": ["r²SCAN+rVV10 relaxation, 6 runs (12 atoms): from 23 s (150 k-points, 8 steps) to 36 s (336 k-points, 7 steps) on 16 vCPUs (AMD EPYC), summing to 3.0 min.", "r²SCAN+rVV10 single point (12 atoms, 336 k-points): 13 s on 16 vCPUs (AMD EPYC).", "The learned potential PET-OMat, screening of polarisation-switching paths (12 atoms, 4 paths): 25 s on 4 vCPUs (AMD EPYC).", "Together these used 53 vCPU-minutes."]}}